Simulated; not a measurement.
{"formula": "Mg2NiCr3S8", "space_group": "R-3m", "property": "magnetic moments under pressure", "method": {"name": "r²SCAN, from cells of slightly less and more volume with the shape and atoms relaxed, at 0 K", "program": "dft", "known_error": "In our tests of r²SCAN on three strongly magnetic metals, the net moment's fall with pressure was within 12% of the measured one in two of them, but three times too small in YFe₂, and in 29 crystals whose d ln m/d ln V was 1 or more, another meta-GGA found no magnetic order in half, and typically differed by a factor of two in the rest."}, "notes": ["The remaining notes are on the crystal's structure and ground state.", "Without a U, r²SCAN can turn an insulating sulfide or selenide with moments into a metal, as r²SCAN did GaV₄S₈ in our tests, though most such metals had no gap in HSE06 either.", "r²SCAN can give a metal moments that are too large, or that the real one lacks, and can choose the wrong order."], "caution": "Some of these results are doubtful; see the notes after them.", "structure": {"cell": {"a": 7.156, "c": 17.491}, "sites": [["Mg", "6c", 0, 0, 0.3753], ["Ni", "3a", 0, 0, 0], ["Cr", "9d", 0.5, 0, 0.5], ["S", "6c", 0, 0, 0.2378], ["S", "18h", 0.1476, 0.8524, 0.0861]], "relaxed_in": "r²SCAN", "starting_structure": "a calculated one from the Materials Project"}, "values": {"log_moment_slope_with_log_volume": 0.42, "hydrostatic_bulk_modulus_GPa": 87.9}, "ground_state": {"method": "r²SCAN", "program": "dft", "energy_above_hull_meV_per_atom": 51, "magnetic_order": "ferrimagnetic"}, "notes_on_the_results": {"notes": ["With 2% less and more volume (steps of 0.02 in ln V), and the shape and atoms relaxed, in the same magnetic order, the pressure changes by +1.83 and −1.68 GPa, which is a bulk modulus of 87.9 GPa. Each 1% of volume changes a by 0.33% and c by 0.34%.", "The integral of the spin density's size, which is 0.80 μB per atom, changes by −0.84% when squeezed and by +0.85% when stretched, so d ln m/d ln V is 0.42. The net moment doesn't change.", "Its elastic constants didn't settle whether the structure is mechanically stable, and these results are for it with its symmetry kept."]}, "run_times": {"this_property": ["r²SCAN relaxation in a fixed cell, 5 runs (14 atoms, 7×7×7 k-mesh, spin-polarised): from 15 s (1 step) to 36 s (4 steps) on 16 vCPUs (AMD EPYC), summing to 1.9 min."]}}